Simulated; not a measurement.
{"material": "amorphous Hf₀.₈Sr₀.₂O₁.₈ on GaN", "family": "amorphous insulators on GaN and silicon carbide", "design": {"channel": "GaN", "host": "Hf", "guest": "Sr", "share": 0.2, "nitrogen": 0}, "what": "band alignment of amorphous Hf₀.₈Sr₀.₂O₁.₈ on GaN(0001)", "method": "The line-up is the mean of 10 stacks in r²SCAN, and the insulator's edges are the median of 6 vibrating cells in dielectric-dependent PBE0. All were quenched with the learned potential PET-MAD. The channel's edges are HSE06's, with spin–orbit coupling. The code is our DFT code, but for the channel's lattice and spin–orbit shift and the permittivity, which are VASP's. The interfaces are abrupt, with no interlayer. A stack has a gap if r²SCAN gives it over 0.3 eV at its one k-point. The others are averaged in, and the barriers are unsound if they are the majority. The optical permittivity is from r²SCAN in VASP.", "check_against_measurements": {"summary": "Barriers for holes were compared with 18 photoemission values from three groups, mostly of simple oxides on GaN. A change of insulator within one group's values was 0.63 eV off, against 1.03 eV for predicting no change, but among the metal oxides alone it was hardly better than predicting no change. Barriers for electrons failed the same check (1.6 eV off, no better than no change), and oxynitrides, the interface's own dipole and the other properties are unchecked.", "properties": {"barrier for holes": {"bar": "missed, with an error in a change of 0.63 eV, where 0.5 was allowed and predicting no change gives 1.03", "least_change_taken_as_resolved": "0.65 eV"}}, "failed": {"barrier for electrons": "an error in a change of 1.63 eV, against a bar of 0.50 and 1.60 for predicting no change"}}, "known_limit": "Against 12 measured cases on GaN and SiC, ten of this method's conduction edges were within about 0.8 eV, as often high as low. MgO's was about 3 eV too low, and that of an oxide of Al and Ti 1.5 eV too high. So a change in the barrier for electrons between insulators was no better than predicting none.", "caveats": ["By our own rule, a cell is partly crystallised if its cations' strongest Bragg peak is over half a perfect crystal's. Glassy ones have 0.15 to 0.4 of it, and some lie between.", "The hybrid's gaps of these glasses can miss those of real films by about 2 eV either way. Silica's is 9.9 eV against a measured 8.9 (Afanas'ev and Stesmans, 2000), and MgO's barriers on GaN are 2.3 eV for holes and 0.1 for electrons, against a measured 1.2 and 2.8 (Supardan and colleagues, 2019)."], "against_photoemission": "This very pair wasn't compared. In the check's HfO₂ on GaN, the barrier for holes is 0.31 eV above the median of 2 series of measurements (whose values span 1.3 eV). This design may miss by another amount.", "percent_of_stacks_with_a_gap": 100.0, "channel_gap_ev": 3.154, "values": {"electron_barrier_ev": 2.022, "hole_barrier_ev": 1.162, "insulator_gap_ev": 6.338, "density_g_cm3": 7.828, "optical_permittivity": 3.767}, "standard_errors_of_sampling": {"electron_barrier_ev": 0.12, "hole_barrier_ev": 0.101, "insulator_gap_ev": 0.062, "density_g_cm3": 0.099, "optical_permittivity": 0.057}, "partly_crystallised_but_counted_with_the_rest": {"stacks": "0 of 10", "cells_of_the_glass": "0 of 6"}, "definitions": "The barrier for holes is the channel's valence edge less the insulator's, and that for electrons is the insulator's conduction edge less the channel's. By our own rule, the glass's valence edge passes over one filled level for every 20 anions, which in oxides usually puts it 0.2 to 0.7 eV under the highest, and with nitrogen can put it further. Its conduction edge passes over up to as many empty levels that are spread over fewer than ten atoms.", "run_times": ["r²SCAN and HSE06 on the channel's crystal in our DFT code (4 atoms): 11 s on 16 vCPUs (Intel Xeon).", "melt, quench and vibrations of the glass with PET-MAD, 6 runs (98 atoms): 1,876 to 2,606 s each on 4 vCPUs (AMD EPYC).", "r²SCAN relaxation of the glass in our DFT code, 6 runs (98 atoms): 123 to 429 s each on 16 vCPUs (AMD EPYC, Intel Xeon).", "levels of the glass in our DFT code, once with HSE06 and twice with dielectric-dependent PBE0, 6 runs (98 atoms): 647 to 1,351 s each on 16 vCPUs (AMD EPYC, Intel Xeon).", "melt and quench of the insulator on the channel with PET-MAD, 10 runs (275 atoms): 570 to 1,622 s each on 16 vCPUs (AMD EPYC, Intel Xeon).", "r²SCAN relaxation of the stack in our DFT code, 10 runs (365 atoms): 509 to 1,015 s each on 16 vCPUs (AMD EPYC, Intel Xeon)."]}